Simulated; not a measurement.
{"formula": "SrTiF6", "space_group": "Fm-3m", "property": "effective masses", "method": {"name": "r²SCAN without spin–orbit coupling or phonons, as the bare bands' conductivity masses, averaged over each edge's carriers at 300 K", "program": "The DFT code and BoltzTraP2 26.3.1"}, "notes": ["The distance to the next band is the least at one k-point, among the states within 0.1 eV of the edge.", "The remaining notes are on the crystal's structure and ground state.", "The gap of a halide in r²SCAN is typically 25 to 35% too narrow, by our tests."], "caution": "Some of these results are doubtful; see the notes after them.", "values": {"electron_mass_mₑ": 9.5, "electron_density_of_states_mass_mₑ": 27, "effective_density_of_conduction_states_at_300_K_per_cm3": 3.5e+21, "conduction_bottom_at": "Γ", "distance_to_the_next_conduction_band_eV": 0.0, "hole_mass_mₑ": 8.5, "hole_density_of_states_mass_mₑ": 27, "effective_density_of_valence_states_at_300_K_per_cm3": 3.5e+21, "valence_top_at": "Γ", "distance_to_the_next_valence_band_eV": 0.0}, "structure": {"cell": {"a": 8.571}, "sites": [["Sr", "4a", 0, 0, 0], ["Ti", "4b", 0.5, 0.5, 0.5], ["F", "24e", 0.2817, 0, 0]], "relaxed_in": "r²SCAN", "starting_structure": "a calculated one, made by putting other elements into a structure from the Materials Project or the Crystallography Open Database and relaxing it with the learned potential PET-OMat"}, "ground_state": {"method": "r²SCAN", "program": "dft", "energy_above_hull_meV_per_atom": 14, "magnetic_order": "none"}, "notes_on_the_results": {"notes": ["Three bands meet at the conduction bottom.", "Three bands meet at the valence top.", "The remaining notes are on the crystal's structure and ground state.", "The crystal lies 14 meV per atom above another structure of this formula, one built by analogy with a form of BaTiF₆, in space group R-3m."], "on_the_method": {"known_error": "We have no test on bands as narrow as its electrons' and holes', whose masses depend strongly on the functional, and whose real carriers often hop as small polarons."}}, "run_times": {"this_property": ["r²SCAN single point with band energies, 4 runs (8 atoms, 4×4×4 k-mesh): from 6 s (bands at 39 k-points) to 19 s (bands at 104 k-points) on 4 vCPUs (AMD EPYC), summing to 40 s.", "r²SCAN single point with band energies, 2 runs (8 atoms, 4×4×4 k-mesh, bands at 320 k-points): 11 to 16 s each on 16 vCPUs (AMD EPYC).", "BoltzTraP2, band interpolation and Boltzmann transport (8 atoms, 7 bands, 143 irreducible k-points): 9 s on 4 vCPUs (Intel Xeon).", "Together these used 10 vCPU-minutes."]}}